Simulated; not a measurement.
{"series": "A molecule parts over two of the surface's atoms (the etchant: HX; the proton's relay: none; the surface: bare monoclinic WO₃(001); the earlier steps: 1 × HX on one O; the atoms to which its halves are drawn: W and OH)", "what_changes": "the halogen X", "about": "These values are gathered from the members' own records, and the series may have further members that aren't given here. A pair of members is compared in the methods that have both. The methods disagree on it if two put it in opposite orders, each by more than any stated margin, and it's otherwise too close to tell if one is within that margin. Signs are counted likewise. A percentage is null where the mean size is within the margin. Agreement between methods doesn't show that they're right.", "quantities": [{"quantity": "the largest rise on the whole way from the reactants to the products, any desorption included, in eV", "methods_and_checks": ["Plane-wave PAW DFT on slabs in the DFT code, with no zero-point terms. A learned potential proposed the structures, r²SCAN+rVV10 converged them, and any other method is a single point on those. This sort of step hasn't been checked against measurements. Where 17 saddles from the same search were set against experiments, mostly for small molecules on silicon and metals, r²SCAN+rVV10's energy from the gas was off by 0.38 eV on average (70% of their mean size), and too low in 16. RPBE has no dispersion term, so can put a state that dispersion binds, as it does a large adsorbed molecule, far too high. The methods' agreement is therefore also counted without it."], "members": [{"member": "F", "note": "Its own record lists a doubt. In r²SCAN+rVV10 its surface after the step lies 1.21 eV above the lowest product found, so a better way to the gas may need up to that much less.", "r²SCAN+rVV10": 2.24, "HSE06-D3(BJ)": 2.02, "rev-vdW-DF2": 2.05, "RPBE": 1.5, "ωB97M-V": 2.25}, {"member": "Cl", "note": "A path with no barrier was found. The rise from the adsorbed complex is unknown."}, {"member": "Br", "note": "No saddle was found. Its own record lists a doubt. In r²SCAN+rVV10 its surface after the step lies 0.16 eV above the lowest product found, so a better way to the gas may need up to that much less. Once what leaves is taken away, Br129 moves by 3.0 Å and bonds to W118. No path with both motions was calculated, and one may rise higher.", "r²SCAN+rVV10": 1.22, "HSE06-D3(BJ)": 0.96, "rev-vdW-DF2": 1.02, "RPBE": 0.47}], "agreement": {"margin": 0.03, "all methods but RPBE": {"on_each_member's_sign": {"agree": 2, "disagree": 0}, "on_each_pair's_order": {"agree": 1, "disagree": 0}}, "all methods": {"on_each_member's_sign": {"agree": 2, "disagree": 0}, "on_each_pair's_order": {"agree": 1, "disagree": 0}}, "HSE06-D3(BJ) against r²SCAN+rVV10": {"on_each_member's_sign": {"agree": 2, "disagree": 0}, "on_each_pair's_order": {"agree": 1, "disagree": 0}, "mean_difference": -0.24, "mean_absolute_difference_as_percent_of_the_mean_size": 13.9, "mean_absolute_difference_in_changes_between_members_as_percent_of_their_mean_size": 3.9}, "rev-vdW-DF2 against r²SCAN+rVV10": {"on_each_member's_sign": {"agree": 2, "disagree": 0}, "on_each_pair's_order": {"agree": 1, "disagree": 0}, "mean_difference": -0.195, "mean_absolute_difference_as_percent_of_the_mean_size": 11.3, "mean_absolute_difference_in_changes_between_members_as_percent_of_their_mean_size": 1.0}, "RPBE against r²SCAN+rVV10": {"on_each_member's_sign": {"agree": 2, "disagree": 0}, "on_each_pair's_order": {"agree": 1, "disagree": 0}, "mean_difference": -0.745, "mean_absolute_difference_as_percent_of_the_mean_size": 43.1, "mean_absolute_difference_in_changes_between_members_as_percent_of_their_mean_size": 1.0}}}, {"quantity": "the adsorption energy, in eV", "methods_and_checks": ["Plane-wave PAW DFT on slabs in the DFT code, with no zero-point terms. A learned potential proposed the structures, r²SCAN+rVV10 converged them, and any other method is a single point on those. This sort of step hasn't been checked against measurements. Where 17 saddles from the same search were set against experiments, mostly for small molecules on silicon and metals, r²SCAN+rVV10's energy from the gas was off by 0.38 eV on average (70% of their mean size), and too low in 16. RPBE has no dispersion term, so can put a state that dispersion binds, as it does a large adsorbed molecule, far too high. The methods' agreement is therefore also counted without it."], "members": [{"member": "F", "note": "Its own record lists a doubt.", "HSE06-D3(BJ)": -0.49, "rev-vdW-DF2": -0.74, "RPBE": -0.15, "ωB97M-V": -0.79}, {"member": "Cl", "note": "Its own record lists a doubt.", "HSE06-D3(BJ)": -0.54, "rev-vdW-DF2": -0.59, "RPBE": 0.05}, {"member": "Br", "note": "Its own record lists a doubt.", "r²SCAN+rVV10": -0.6, "HSE06-D3(BJ)": -0.59, "rev-vdW-DF2": -0.5, "RPBE": 0.18}]}, {"quantity": "the reaction energy, in eV", "methods_and_checks": ["Plane-wave PAW DFT on slabs in the DFT code, with no zero-point terms. A learned potential proposed the structures, r²SCAN+rVV10 converged them, and any other method is a single point on those. This sort of step hasn't been checked against measurements. Where 17 saddles from the same search were set against experiments, mostly for small molecules on silicon and metals, r²SCAN+rVV10's energy from the gas was off by 0.38 eV on average (70% of their mean size), and too low in 16. RPBE has no dispersion term, so can put a state that dispersion binds, as it does a large adsorbed molecule, far too high. The methods' agreement is therefore also counted without it."], "members": [{"member": "F", "note": "Its own record lists a doubt. It's to the lowest product found. The path's own is +1.24 eV in r²SCAN+rVV10.", "r²SCAN+rVV10": 0.04, "HSE06-D3(BJ)": 0.09, "rev-vdW-DF2": 0.08, "RPBE": -0.01, "ωB97M-V": 0.05}, {"member": "Cl", "note": "Its own record lists a doubt. It's to the lowest product found, which is at another bond or site than the path. The path's own is +1.53 eV in r²SCAN+rVV10. The lowest product also has W118–Cl129 formed, and W109–Cl129 parted, which its energy includes.", "r²SCAN+rVV10": 0.28, "HSE06-D3(BJ)": 0.2, "rev-vdW-DF2": 0.28, "RPBE": 0.34}, {"member": "Br", "note": "Its own record lists a doubt. It's to the lowest product found, which is at another bond or site than the path. The path's own is +0.41 eV in r²SCAN+rVV10. The lowest product also has W118–Br129 formed, and W109–Br129 parted, which its energy includes.", "r²SCAN+rVV10": 0.25, "HSE06-D3(BJ)": 0.12, "rev-vdW-DF2": 0.23, "RPBE": 0.34}], "agreement": {"margin": 0.03, "all methods but RPBE": {"on_each_member's_sign": {"agree": 3, "disagree": 0}, "on_each_pair's_order": {"agree": 1, "disagree": 0, "too_close_to_tell": 2}}, "all methods": {"on_each_member's_sign": {"agree": 2, "disagree": 0, "too_close_to_tell": 1}, "on_each_pair's_order": {"agree": 1, "disagree": 0, "too_close_to_tell": 2}}, "HSE06-D3(BJ) against r²SCAN+rVV10": {"on_each_member's_sign": {"agree": 3, "disagree": 0}, "on_each_pair's_order": {"agree": 1, "disagree": 0, "too_close_to_tell": 2}, "mean_difference": -0.0533, "mean_absolute_difference_as_percent_of_the_mean_size": 45.6, "mean_absolute_difference_in_changes_between_members_as_percent_of_their_mean_size": 75.0}, "rev-vdW-DF2 against r²SCAN+rVV10": {"on_each_member's_sign": {"agree": 3, "disagree": 0}, "on_each_pair's_order": {"agree": 2, "disagree": 0, "too_close_to_tell": 1}, "mean_difference": 0.00667, "mean_absolute_difference_as_percent_of_the_mean_size": 10.5, "mean_absolute_difference_in_changes_between_members_as_percent_of_their_mean_size": 25.0}, "RPBE against r²SCAN+rVV10": {"on_each_member's_sign": {"agree": 2, "disagree": 0, "too_close_to_tell": 1}, "on_each_pair's_order": {"agree": 2, "disagree": 0, "too_close_to_tell": 1}, "mean_difference": 0.0333, "mean_absolute_difference_as_percent_of_the_mean_size": 35.1, "mean_absolute_difference_in_changes_between_members_as_percent_of_their_mean_size": 58.3}}}]}